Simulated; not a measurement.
{"formula": "Zr2FeSi2", "space_group": "C2/m", "property": "magnetic ground state among collinear orders", "method": {"name": "r²SCAN", "program": "dft", "known_error": "On metals of V to Ni other than oxides and halides in our tests, it told rightly whether a magnet has a net moment or is an antiferromagnet in 82 of 96, made strong magnets' net moments 14% too large on average, and gave moments to 13 of 22 that have no magnetic order. Its competing phases and elements may have used any of our builds. Put on one zero, their energies agreed within 0.13 meV per atom in nine of ten, but about one magnetic run in fifty ended in another state."}, "notes": ["The moments are spins alone, and a site's is that within a sphere whose radius is about 0.4 of its atom's shortest bond.", "A label such as Zr2 counts that element's sites, in the structure's order.", "r²SCAN puts the magnetic metals Cr, Fe and Co too low in energy beside many of their compounds, so one that has been made can seem unstable, most of all where that element is among its competing phases.", "Plain r²SCAN's moments in the antiferromagnetic metals that we tested were about right where the measured ones are large, but 1 to 2 μB too high where those are about 2 μB or less. Plain r²SCAN also gives moments, small or large, to many metals that have no magnetic order."], "caution": "Some of these results are doubtful; see the notes after them.", "structure": {"cell": {"a": 9.936, "b": 3.902, "c": 9.57, "beta": 118.5}, "sites": [["Zr", "4i", -0.0014, 0, 0.1746], ["Zr", "4i", 0.189, 0, 0.6013], ["Fe", "4i", 0.2808, 0, 0.1305], ["Si", "4i", 0.3553, 0, 0.9294], ["Si", "4i", 0.4864, 0, 0.6201]], "relaxed_in": "r²SCAN", "starting_structure": "a calculated one, made by putting other elements into a structure from the Materials Project or the Crystallography Open Database and relaxing it with the learned potential PET-OMat"}, "values": {"magnetic_order": "antiferromagnetic", "kind_of_order_is_decided_in_this_method": true, "net_moment_μB_per_formula_unit": 0.0, "site_moments_μB": {"Zr2": [0.03, -0.03], "Fe": [1.89, -1.89]}, "list_of_orders": [{"order": "the ground state's order (spins opposed in half of the Fe–Fe pairs at 2.99 Å, all at 4.91 Å and all at 5.97 Å)", "energy_meV_per_magnetic_atom": -75}, {"order": "spins opposed in half of the Fe–Fe pairs at 2.99 Å, all at 4.91 Å and none at 5.97 Å", "energy_meV_per_magnetic_atom": -73}, {"order": "spins opposed in half of the Fe–Fe pairs at 2.99 Å, none at 4.91 Å and all at 5.97 Å", "energy_meV_per_magnetic_atom": -67}, {"order": "spins opposed in all of the Fe–Fe pairs at 2.99 Å, none at 4.91 Å and none at 5.97 Å", "energy_meV_per_magnetic_atom": -26}, {"order": "parallel spins", "energy_meV_per_magnetic_atom": 0}]}, "ground_state": {"method": "r²SCAN", "program": "dft", "energy_above_hull_meV_per_atom": 12}, "notes_on_the_results": {"notes": ["By their coarse meshes of k-points, the list's energies can be several meV off.", "Spins are opposed in half of the Fe–Fe pairs at 2.99 Å and in all at 3.90 Å.", "This is the lowest state found from 27 collinear starts. The list's distances and energies, per Fe, are from rougher runs with fewer k-points, on one structure close to the final one. With the two compared states relaxed and with the full k-points, this state lies 72 meV per Fe below parallel spins. The list leaves out further states, from −18.5 up.", "In its magnetic order, a distortion shifts atoms by up to 0.03 Å, which is averaged out in the structure that is given."]}}